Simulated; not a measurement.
{"formula": "RaBiBS4", "space_group": "C2/m", "property": "refractive index and optical absorption", "method": {"name": "r²SCAN with spin–orbit coupling, by independent particles, with the shift that would give HSE06's gap without the coupling, and without excitons, local fields or phonons", "program": "dft", "known_error": "In our tests it missed 15 measured gaps of compounds of Tl, Pb or Bi by 0.4 eV on average, mostly too low, and eight refractive indices were 4% too high."}, "notes": ["Each transition is smeared by 0.1 eV, which limits how well an onset is placed.", "Local fields, which are strong in a molecule or a molecular ion, would lower the index most along its bonds, and can halve the birefringence.", "The remaining notes are on the crystal's structure and ground state.", "Nearly all the compounds of Ra from which the hull is built are copies of like elements' compounds, so a missing competing phase is likelier than usual.", "Without spin–orbit coupling, the gap in r²SCAN+rVV10 of a compound of Pb, Bi or Po can be far wider than the real one, as it is in PbTe and Bi₂Te₃.", "With spin–orbit coupling a gap in r²SCAN+rVV10 is usually too narrow, so it needn't be nearer the real one than the gap without."], "structure": {"cell": {"a": 15.246, "b": 6.275, "c": 7.679, "beta": 101}, "sites": [["Ra", "4i", 0.1821, 0, 0.194], ["Bi", "4i", 0.4561, 0, 0.2431], ["B", "4i", 0.1016, 0, 0.6529], ["S", "4i", 0.0334, 0, 0.8185], ["S", "4i", 0.346, 0, 0.9548], ["S", "8j", 0.1362, 0.2489, 0.5685]], "relaxed_in": "r²SCAN+rVV10", "starting_structure": "a guess, made by putting other elements into another crystal's structure, with its cell estimated from like compounds, by learned potentials and a fit to DFT's volumes"}, "values": {"refractive_index_at_long_wavelengths": 2.52, "electronic_permittivity": 6.35, "refractive_index_at_589_nm": 2.78, "refractive_index_at_589_nm_by_polarisation": {"at 32° from a": 2.42, "at 21° from c": 2.76, "along b": 3.13}, "birefringence_at_long_wavelengths": 0.447, "birefringence_at_589_nm": 0.709, "abbe_number": null, "onset_of_direct_absorption_at_1_per_μm_eV": 2.69, "onset_above_band_gap_eV": 0.28, "onset_of_direct_absorption_at_10_per_μm_eV": 2.85, "direct_absorption_at_589_nm_per_μm": 0, "efficiency_of_an_ideal_solar_cell_0.5_μm_thick_by_direct_absorption_percent": 7.7}, "ground_state": {"method": "r²SCAN+rVV10", "program": "dft", "energy_above_hull_meV_per_atom": 0, "magnetic_order": "none"}, "notes_on_the_results": {"notes": ["Every transition is moved up by 0.47 eV, which without the coupling would make the least direct gap 2.96 eV, as in HSE06. The coupling narrows r²SCAN's least direct gap by 0.26 eV, to 2.23 eV, which the shift makes 2.69 eV. It narrows r²SCAN's band gap by 0.33 eV, and the same change turns the 2.75 eV in HSE06 into 2.42 eV.", "The polarisations' onsets lie close together: their spread, from where one reaches 1 per μm to where all do, is 0.06 eV.", "Up to 10 eV, the mean ε₂, smoothed by 0.1 eV, has peaks of 7.5 at 3.4 eV, 7.6 at 5.0 eV and 5.6 at 8.3 eV.", "The mean index rises by 0.3417 from 656 to 486 nm, for an Abbe number of 5.2, which doesn't count, since the crystal absorbs at or near those wavelengths.", "Sunlight (AM1.5G) offers 7.2 mA/cm² above the band gap of 2.42 eV, of which a film 500 nm thick on a mirror, with no reflection at its front, absorbs 4.0 by direct transitions. With only the radiative loss of a perfect absorber with that gap, a film's efficiency would be 7.7%.", "Without the coupling, by the same functional and shift, absorption would reach 1 per μm at 3.00 eV, which is 0.25 eV above its band gap of 2.75 eV; the spread between polarisations would be 0.29 eV; the index at 589 nm would be 2.68; the Abbe number would be 8.7; a film's efficiency would be 4.2%."]}, "run_times": {"this_property": ["r²SCAN single point, 2 runs (14 atoms): 20 s (30 k-points) and 35 s (96 k-points) on 4 vCPUs (Intel Xeon).", "r²SCAN single point with band energies, 2 runs (14 atoms, 30 k-points): 11 s (bands at 53 k-points) and 16 s (bands at 79 k-points) on 16 vCPUs (Intel Xeon).", "r²SCAN single point with band energies (14 atoms, 30 k-points, bands at 25 k-points): 36 s on 4 vCPUs (Intel Xeon).", "HSE06 single point with band energies (14 atoms, 30 k-points, bands at 7 k-points): 19 s on 32 vCPUs (Intel Xeon).", "r²SCAN+SOC single point with band energies (14 atoms, 30 k-points, with a search for the band edges over many further k-points): 8.4 min on 16 vCPUs (Intel Xeon).", "r²SCAN+SOC single point with independent-particle optics (14 atoms, 36 k-points, 972-point k-mesh for the optics, 152 empty bands): 27 min on 32 vCPUs (Intel Xeon).", "r²SCAN single point with independent-particle optics (14 atoms, 36 k-points, 972-point k-mesh for the optics, 76 empty bands): 2.6 min on 16 vCPUs (Intel Xeon).", "r²SCAN single point with independent-particle optics (14 atoms, 50 k-points, 76 empty bands, k·p interpolation between the k-points): 9.6 min on 4 vCPUs (Intel Xeon).", "Together these used 19 vCPU-hours."]}}